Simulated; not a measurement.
{"material": "amorphous SiO₂/largely crystalline HfO₂ with an oxide layer of 75% Pm and 25% Sn", "family": "dipole layers between amorphous silica and largely crystalline hafnia", "design": {"dopant": "Sn", "codopant": "Pm", "share": 75}, "added_cations_1e14_per_cm2": {"Pm": 5.44, "Sn": 1.81}, "method": "Learned potentials made this structure. NEP89 quenched the two films, and PET-MAD relaxed them, and then, with every mass set to 25 u, melted the middle of the stack at 5000 K, held it at 3200 K for 4.5 ps, cooled it to 1400 K in 9 ps and then to 100 K, and relaxed it. r²SCAN in our DFT code at 500 eV (PAW, Γ point, dipole correction) then relaxed it for up to 12 steps, towards 0.12 eV/Å. Atoms tagged 0 stayed where the potentials put them, and those tagged 2 moved as one body. The undoped stacks' and crystalline oxides' values were calculated beforehand in our DFT code, with the same PAW files. A threshold shift is the vacuum step of a blank, which is the same stack with a layer of HfO₂, less this stack's. The learned potential is poor for open 4f shells, so it melted La in place of Pm, and only the DFT relaxation tells the two apart. There Pm is trivalent, with its 4f electrons held in the core, so their levels are left out of the gap.", "check_against_measurements": "This method missed its check: for six elements, differences between mean shifts were 0.32 V off, where 0.25 was allowed and predicting no change gives 0.44. That supports a large change's direction, and not its size. The other quantities are unchecked. No measured shift was compared for Pm. No measured shift was compared for Sn.", "limits": "There is no silicon channel, gate metal or fixed charge, and the layer was put at the interface by hand. The potentials have no explicit long-range electrostatics. PET-MAD's energies favour large dipoles more than r²SCAN's do, so it probably exaggerates differences between layers. The slab's free faces can set its gap. The melt's height is fixed by an assumed volume for each oxide, which the added thickness mostly repeats.", "note": "This is one small glass. Its step scatters from glass to glass by 0.6 to 1.2 V, depending on the layer, so only the mean of many is a prediction. A state's shares are as our DFT code divides it among the atoms, and another division would give other shares.", "caution": "Some of these results are doubtful; see the notes after them.", "zero_of_the_shifts": "The blank only adds HfO₂ to HfO₂, which should shift nothing, yet its vacuum step lies 0.26 ± 0.05 V from that of the stack with no layer, for an unknown cause. So the zero of these shifts is unsure by about that much, and those from the blank were mostly more negative than the measured ones.", "threshold_shift_of_all_cells_V": {"mean": -0.425, "standard_error": 0.08, "cells": 123, "mean_from_the_stack_with_no_layer": -0.168}, "r2SCAN": {"vacuum_step_hafnia_less_silica_eV": -0.904, "slab_gap_eV": 3.47, "highest_filled_state_shares": {"O": 0.94, "Si": 0.0, "Hf": 0.05, "Pm": 0.0, "Sn": 0.0}, "lowest_empty_state_shares": {"O": 0.56, "Si": 0.02, "Hf": 0.05, "Pm": 0.05, "Sn": 0.32}, "threshold_shift_V": -0.925, "largest_force_left_eV_per_angstrom": 0.877, "dopants": {"Pm": {"effective_coordination_number": 5.43, "oxygen_bond_angstrom": 2.368, "share_of_its_oxygens_on_Si": 0.54, "share_of_its_oxygens_on_Hf": 0.42}, "Sn": {"effective_coordination_number": 4.75, "oxygen_bond_angstrom": 2.025, "share_of_its_oxygens_on_Si": 0.4, "share_of_its_oxygens_on_Hf": 0.4}}, "Si_O_Si_bridges": 42, "oxygens_on_one_Si": 12, "O_O_bonds": 0}, "structure_from_the_learned_potentials": {"cell_angstrom": [10.5, 10.5, 29.0], "elements": "O O Si O O Si O O O O Si Si O Si O O Si Si Si O Si O O O Si Si O O O O Si Si O O O O Si O O O O O Si O Si Si O Si O O O O Si O O O O O O O O Si O Si Si Si O O Si O O O O O Hf O O O O O O Hf Hf Hf Hf O Hf Hf O O O O O O O Hf O Hf O O O O O O Hf O Hf Hf O O Hf O Hf O O O O O Hf Hf Hf O O Hf O O O Hf O O O Hf Hf O O Hf O O O O Hf Hf O O O Pm Pm O O Sn Pm O Sn Pm O Pm Pm O O O O O O O O", "tags": "100111001101111001110010100101000110100000010100001100010110011111110101211221212111122111112222212112211222112221221111111122221112212212112222111111111111111111111", "positions_angstrom": [[0.473, 2.688, 11.19], [4.109, 6.675, 7.231], [1.584, 4.051, 7.755], [9.518, 10.157, 11.917], [7.658, 6.026, 10.437], [10.48, 3.852, 10.24], [2.352, 7.379, 5.478], [8.678, 5.124, 7.372], [3.355, 1.351, 10.406], [9.065, 3.528, 9.489], [1.629, 8.667, 6.199], [9.013, 6.369, 11.223], [2.259, 9.874, 12.081], [1.673, 8.86, 9.372], [6.715, 9.285, 12.172], [1.655, 8.47, 7.825], [7.398, 9.168, 8.288], [2.267, 8.236, 12.062], [0.702, 7.679, 14.675], [4.737, 0.385, 12.416], [3.836, 0.393, 6.056], [2.869, 3.189, 7.287], [1.829, 7.737, 10.562], [0.127, 3.354, 7.59], [4.689, 6.413, 12.616], [7.943, 5.652, 6.008], [7.91, 9.407, 5.188], [0.327, 9.724, 9.654], [6.96, 10.434, 7.368], [3.768, 5.239, 13.295], [5.672, 6.67, 7.651], [6.789, 10.482, 5.747], [5.194, 10.15, 5.506], [3.128, 9.544, 9.48], [1.161, 7.682, 13.086], [5.534, 3.272, 6.413], [9.461, 9.398, 10.522], [0.074, 8.82, 5.711], [6.182, 8.06, 8.347], [6.534, 6.389, 6.32], [7.602, 4.289, 5.135], [2.514, 9.981, 5.804], [3.943, 3.288, 6.057], [5.507, 0.017, 9.904], [9.007, 8.393, 5.914], [6.088, 0.062, 11.467], [3.984, 0.674, 7.662], [2.973, 6.073, 6.225], [8.116, 2.613, 7.038], [3.692, 1.853, 5.303], [8.532, 3.309, 12.57], [1.411, 4.257, 9.41], [9.042, 3.619, 7.886], [3.614, 4.779, 5.403], [7.008, 1.477, 5.102], [5.009, 5.993, 11.045], [8.846, 6.849, 5.361], [5.996, 6.504, 13.529], [10.208, 5.248, 11.063], [8.65, 8.45, 7.512], [5.913, 5.393, 8.619], [4.038, 0.334, 9.262], [6.381, 3.8, 10.904], [6.991, 2.888, 12.16], [3.212, 0.695, 11.952], [6.238, 5.278, 10.245], [9.512, 7.788, 10.734], [2.49, 1.772, 12.883], [7.038, 2.917, 5.872], [8.085, 9.681, 9.665], [1.665, 5.462, 6.977], [5.998, 2.865, 13.435], [0.442, 6.036, 23.891], [9.476, 2.469, 20.279], [3.142, 4.13, 19.781], [8.082, 7.777, 21.882], [5.362, 0.782, 22.078], [1.804, 4.81, 18.537], [8.127, 2.525, 23.837], [4.122, 9.717, 20.28], [0.437, 2.536, 23.896], [9.688, 10.42, 16.49], [5.191, 0.77, 19.511], [10.389, 4.119, 19.266], [5.418, 6.108, 18.217], [0.435, 9.539, 23.898], [6.834, 4.276, 23.464], [10.384, 8.088, 19.38], [9.346, 9.68, 20.265], [0.61, 0.898, 15.359], [6.676, 2.155, 19.957], [6.41, 2.538, 16.373], [8.082, 4.274, 21.879], [8.127, 9.522, 23.843], [5.362, 4.282, 22.074], [1.584, 7.787, 23.469], [0.112, 0.784, 22.08], [6.812, 4.205, 20.137], [2.832, 7.793, 21.882], [1.49, 2.765, 19.877], [8.762, 1.432, 17.637], [8.082, 0.774, 21.884], [5.362, 7.785, 22.076], [4.025, 2.351, 20.345], [2.327, 1.131, 16.489], [0.11, 7.786, 22.082], [4.246, 2.532, 22.363], [6.833, 7.777, 23.467], [3.562, 10.224, 15.774], [8.281, 4.176, 18.873], [1.582, 0.786, 23.472], [8.132, 6.021, 23.837], [9.498, 2.531, 22.366], [6.561, 6.124, 19.814], [5.686, 2.53, 23.891], [2.878, 9.538, 23.842], [2.951, 2.934, 16.034], [1.566, 7.418, 18.539], [8.132, 3.467, 16.995], [3.028, 7.992, 19.688], [2.05, 0.825, 19.726], [1.47, 9.381, 20.068], [3.542, 0.917, 18.29], [8.34, 0.832, 19.599], [2.833, 4.285, 21.878], [2.883, 6.037, 23.832], [2.88, 2.54, 23.84], [9.5, 6.031, 22.365], [10.007, 6.053, 20.06], [9.647, 8.868, 17.728], [3.78, 6.114, 20.179], [9.496, 9.534, 22.369], [6.831, 0.777, 23.469], [8.245, 4.229, 15.149], [5.689, 6.03, 23.888], [4.25, 6.033, 22.36], [6.734, 5.268, 17.01], [0.112, 4.281, 22.08], [4.986, 4.233, 18.866], [6.743, 10.334, 18.864], [1.587, 4.284, 23.467], [4.245, 9.534, 22.367], [5.684, 9.53, 23.895], [2.833, 0.791, 21.885], [3.749, 7.75, 12.488], [2.41, 3.884, 12.082], [5.582, 4.551, 15.103], [0.719, 3.817, 13.724], [0.993, 0.649, 17.961], [9.508, 4.779, 13.8], [1.777, 4.963, 16.26], [2.079, 7.659, 15.559], [3.975, 8.205, 16.104], [7.642, 8.349, 14.027], [4.162, 6.103, 16.36], [5.882, 0.776, 15.119], [10.377, 1.353, 13.115], [4.386, 8.002, 18.109], [10.204, 3.915, 17.265], [8.764, 6.375, 12.833], [0.048, 6.192, 14.954], [8.116, 0.063, 15.161], [7.062, 1.359, 11.589], [5.76, 8.729, 15.37], [10.104, 8.819, 14.944]]}, "structure_after_r2SCAN": {"cell_angstrom": [10.5, 10.5, 29.0], "elements": "O O Si O O Si O O O O Si Si O Si O O Si Si Si O Si O O O Si Si O O O O Si Si O O O O Si O O O O O Si O Si Si O Si O O O O Si O O O O O O O O Si O Si Si Si O O Si O O O O O Hf O O O O O O Hf Hf Hf Hf O Hf Hf O O O O O O O Hf O Hf O O O O O O Hf O Hf Hf O O Hf O Hf O O O O O Hf Hf Hf O O Hf O O O Hf O O O Hf Hf O O Hf O O O O Hf Hf O O O Pm Pm O O Sn Pm O Sn Pm O Pm Pm O O O O O O O O", "tags": "100111001101111001110010100101000110100000010100001100010110011111110101211221212111122111112222212112211222112221221111111122221112212212112222111111111111111111111", "positions_angstrom": [[0.383, 2.91, 11.485], [4.109, 6.675, 7.231], [1.584, 4.051, 7.755], [9.558, 10.223, 11.721], [7.728, 6.046, 10.256], [10.527, 3.95, 10.313], [2.352, 7.379, 5.478], [8.678, 5.124, 7.372], [3.336, 1.407, 10.386], [9.138, 3.544, 9.508], [1.629, 8.667, 6.199], [9.029, 6.537, 11.042], [2.245, 10.055, 12.02], [1.722, 8.954, 9.333], [6.797, 9.472, 12.083], [1.655, 8.47, 7.825], [7.398, 9.168, 8.288], [2.149, 8.437, 12.019], [0.296, 8.222, 14.449], [4.785, 0.498, 12.382], [3.836, 0.393, 6.056], [2.869, 3.189, 7.287], [1.801, 7.858, 10.537], [0.127, 3.354, 7.59], [4.626, 6.67, 12.46], [7.943, 5.652, 6.008], [7.91, 9.407, 5.188], [0.398, 9.886, 9.52], [6.96, 10.434, 7.368], [3.751, 5.402, 12.955], [5.672, 6.67, 7.651], [6.789, 10.482, 5.747], [5.194, 10.15, 5.506], [3.209, 9.563, 9.455], [0.92, 7.964, 12.953], [5.534, 3.272, 6.413], [9.528, 9.486, 10.334], [0.074, 8.82, 5.711], [6.182, 8.06, 8.347], [6.534, 6.389, 6.32], [7.602, 4.289, 5.135], [2.514, 9.981, 5.804], [3.943, 3.288, 6.057], [5.554, 0.198, 9.875], [9.007, 8.393, 5.914], [6.114, 0.233, 11.425], [3.984, 0.674, 7.662], [2.973, 6.073, 6.225], [8.116, 2.613, 7.038], [3.692, 1.853, 5.303], [8.288, 3.63, 12.568], [1.399, 4.242, 9.41], [9.042, 3.619, 7.886], [3.614, 4.779, 5.403], [7.008, 1.477, 5.102], [5.163, 6.443, 10.937], [8.846, 6.849, 5.361], [5.83, 6.798, 13.513], [10.193, 5.387, 11.062], [8.65, 8.45, 7.512], [5.913, 5.393, 8.619], [4.047, 0.407, 9.268], [6.183, 3.998, 10.892], [6.775, 3.152, 12.151], [3.235, 0.84, 11.952], [6.229, 5.465, 10.213], [9.575, 7.871, 10.406], [2.731, 1.86, 13.058], [7.038, 2.917, 5.872], [8.098, 9.794, 9.593], [1.665, 5.462, 6.977], [5.74, 3.101, 13.377], [-0.079, 6.772, 23.433], [8.974, 3.163, 19.836], [2.639, 4.836, 19.355], [7.562, 8.513, 21.424], [4.841, 1.518, 21.62], [1.298, 5.502, 18.126], [7.606, 3.261, 23.379], [3.558, 10.581, 19.734], [-0.084, 3.272, 23.438], [9.443, 11.065, 16.198], [4.714, 1.569, 18.886], [9.9, 4.808, 18.873], [4.921, 6.794, 17.799], [-0.086, 10.274, 23.44], [6.314, 5.012, 23.006], [9.891, 8.763, 18.997], [8.842, 10.381, 19.818], [0.27, 1.418, 14.823], [6.187, 2.881, 19.463], [5.916, 3.016, 16.239], [7.562, 5.01, 21.421], [7.606, 10.258, 23.385], [4.841, 5.018, 21.616], [1.064, 8.523, 23.01], [-0.409, 1.52, 21.622], [6.294, 4.932, 19.718], [2.311, 8.529, 21.424], [0.999, 3.417, 19.397], [8.392, 2.028, 17.263], [7.561, 1.509, 21.426], [4.841, 8.521, 21.618], [3.504, 3.033, 19.877], [2.018, 1.734, 15.83], [-0.411, 8.522, 21.624], [3.726, 3.268, 21.905], [6.312, 8.513, 23.009], [3.284, 10.756, 15.373], [7.81, 4.91, 18.514], [1.062, 1.522, 23.014], [7.611, 6.757, 23.379], [8.977, 3.267, 21.908], [6.041, 6.836, 19.404], [5.165, 3.266, 23.433], [2.357, 10.274, 23.384], [2.58, 3.635, 15.274], [1.07, 8.06, 18.206], [7.656, 4.043, 16.728], [2.544, 8.727, 19.236], [1.657, 1.53, 19.214], [0.977, 10.132, 19.569], [3.105, 1.804, 17.672], [7.832, 1.514, 19.2], [2.312, 5.02, 21.42], [2.362, 6.773, 23.374], [2.359, 3.276, 23.382], [8.979, 6.766, 21.907], [9.49, 6.768, 19.661], [9.177, 9.432, 17.289], [3.283, 6.831, 19.736], [8.975, 10.269, 21.911], [6.31, 1.513, 23.011], [7.618, 4.795, 14.897], [5.168, 6.766, 23.43], [3.729, 6.769, 21.902], [6.239, 5.878, 16.687], [-0.409, 5.017, 21.622], [4.463, 4.921, 18.447], [6.26, 11.026, 18.386], [1.066, 5.02, 23.008], [3.724, 10.27, 21.909], [5.164, 10.266, 23.437], [2.312, 1.527, 21.427], [3.606, 7.951, 12.538], [2.059, 3.924, 12.87], [5.113, 4.928, 14.921], [0.32, 4.412, 14.099], [0.661, 1.244, 17.327], [9.106, 5.223, 13.764], [1.301, 5.649, 15.924], [1.632, 8.259, 15.39], [3.608, 8.75, 15.637], [7.356, 8.535, 13.985], [3.677, 6.642, 15.941], [5.66, 1.196, 14.901], [9.493, 1.49, 12.923], [3.886, 8.666, 17.662], [9.707, 4.541, 16.897], [8.59, 6.759, 12.6], [-0.479, 6.827, 14.883], [7.914, 0.764, 14.696], [7.066, 1.578, 11.668], [5.508, 9.235, 15.145], [9.713, 9.396, 14.569]]}, "notes_on_the_results": {"known_limit": "Where our DFT code holds a lanthanide's 4f shell in the core, it uses pslibrary's PAW files with an added f projector. That projector was set by agreement with VASP, so a repeat in VASP isn't wholly independent. "}, "run_times": ["melt and quench of 2 cells with the learned potential PET-MAD, 64 runs (165 atoms): 2,199 to 6,314 s each on 4 vCPUs (AMD EPYC, Intel Xeon).", "r²SCAN relaxation in our DFT code, 126 runs (165 atoms): 157 to 1,215 s each on 16 vCPUs (AMD EPYC, Intel Xeon).", "HSE06 single point in our DFT code, 4 runs (165 atoms): 413 to 1,012 s each on 16 vCPUs (AMD EPYC, Intel Xeon)."]}